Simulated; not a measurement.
{"formula": "BaTeO4", "space_group": "P2_1/c", "property": "band gap under pressure", "method": {"name": "r²SCAN, from cells of slightly less and more volume with the shape and atoms relaxed, at 0 K", "program": "dft", "known_error": "In our tests of r²SCAN on nine mostly stiff crystals without moments, the gap's dE/d ln V was on average 1.0 eV from the measured one and its dE/dP 7 meV per GPa, though a soft crystal's error per GPa can be many times that."}, "notes": ["The slopes leave out spin–orbit coupling, which can change them.", "The remaining notes are on the crystal's structure and ground state.", "The gap in r²SCAN is typically 20 to 30% too narrow, by our tests."], "values": {"gap_slope_with_pressure_meV_per_GPa": 46.0, "gap_slope_with_log_volume_eV": -2.23, "least_direct_gap_slope_with_log_volume_eV": -2.23, "hydrostatic_bulk_modulus_GPa": 48.4}, "structure": {"cell": {"a": 5.957, "b": 5.045, "c": 14.485, "beta": 110.81}, "sites": [["Ba", "4e", 0.1523, 0.1885, 0.1619], ["Te", "4e", 0.4163, 0.2492, 0.4329], ["O", "4e", 0.1089, 0.1438, 0.3529], ["O", "4e", 0.286, 0.5687, 0.4744], ["O", "4e", 0.3912, 0.0746, 0.5537], ["O", "4e", 0.4911, 0.1303, 0.827]], "relaxed_in": "r²SCAN", "starting_structure": "a measured one from the Crystallography Open Database"}, "ground_state": {"method": "r²SCAN", "program": "dft", "energy_above_hull_meV_per_atom": 0, "band_gap_eV": 3.1, "band_gap_with_spin_orbit_eV": 3.11, "magnetic_order": "none"}, "notes_on_the_results": {"notes": ["With 2% less and more volume (steps of 0.02 in ln V), and the shape and atoms relaxed, the pressure changes by +1.02 and −0.91 GPa, which is a bulk modulus of 48.4 GPa. Each 1% of volume changes a by 0.37%, b by 0.26% and c by 0.64%, and the angles too.", "The r²SCAN gap changes by +45 meV when squeezed and by −44 meV when stretched, so dE/d ln V is −2.23 eV and dE/dP is 46.0 meV per GPa.", "The gap stays direct, so the least direct gap has nearly the same slope."]}, "run_times": {"this_property": ["r²SCAN relaxation in a fixed cell, 7 runs (24 atoms, 100 k-points): from 19 s (3 steps) to 40 s (5 steps) on 16 vCPUs (AMD EPYC), summing to 3.7 min.", "r²SCAN single point with band energies, 3 runs (24 atoms, 24 k-points, bands at 54 k-points): 13 to 18 s each on 16 vCPUs (AMD EPYC), summing to 46 s.", "Together these used 71 vCPU-minutes."]}}